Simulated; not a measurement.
{"formula": "BPO4", "space_group": "I-4", "property": "point defect", "of": {"defect": "Cl on O's site"}, "method": {"name": "r²SCAN supercell at one k-point, searched from several starting structures in PBEsol, corrected for its size, and set against HSE06's band edges", "program": "VASP 6.6.1, with our DFT code for the band edges and the permittivity, and pydefect 0.10.1 for the correction", "known_error": "Twenty donors' levels were 0.15 eV from measured ones on average, but the seven deeper than 0.1 eV were 0.4 off and the worst 1.4; formation energies were 0.5 eV off for Schottky and Frenkel pairs, nearly all in halides, and a like calculation of neutral oxygen vacancies was 0.8 eV off."}, "notes": ["Charges from +1 to −1 were calculated, in a supercell of 78 atoms whose images lie 9.7 Å apart. There, at one mean-value k-point, away from Γ, VASP relaxed twelve defect structures with PBEsol, and then, with r²SCAN, the best at each charge that the defect held. A relaxation stops, often at its first step in the second functional, once it is predicted to gain under 4 meV more in the first or 8 meV in the second, and that gain is counted. One that runs out of steps may have up to 50 meV left. The size correction (after Kumagai and Oba) uses a static permittivity of 4.6 to 5.1 by axis.", "The remaining notes are on the crystal's structure and ground state.", "The gap in r²SCAN is typically 20 to 30% too narrow, by our tests."], "caution": "Some of these results are doubtful; see the notes after them.", "structure": {"cell": {"a": 4.351, "c": 6.66}, "sites": [["B", "2a", 0, 0, 0], ["P", "2c", 0, 0.5, 0.25], ["O", "8g", 0.1387, 0.2414, 0.1231]], "relaxed_in": "r²SCAN", "starting_structure": "a measured one from the Crystallography Open Database"}, "values": {"host_band_gap_eV": 9.52, "stable_charges": [1, -1], "transition_levels": [{"charges": "+1/-1", "above_valence_band_eV": 5.58, "below_conduction_band_eV": 3.94}], "formation_energy_with_fermi_level_at_valence_band_top_eV": {"+1": -2.09, "0": 3.8, "-1": 9.07}, "formation_energy_with_fermi_level_in_mid_gap_eV": 2.67, "growth_for_these_energies": {"favours_the_defect": "most", "chemical_potentials_from_elements_at_0_K_eV": {"Cl": -1.2, "O": -3.41}, "in_equilibrium_with": ["Cl₂ gas at 1000 K and 1 bar", "elemental P", "solid B₂O₃ from the Materials Project"]}, "capture_of_a_carrier": {"charge_before": -1, "captures": "hole", "zero_phonon_line_eV": 5.27, "relaxation_energy_eV": 1.42, "mean_phonon_energy_meV": 96, "huang_rhys_factor": null, "classical_barrier_to_nonradiative_capture_eV": 2.61, "emission_peak_if_radiative_eV": 3.85, "emission_width_at_300_K_eV": 0.89}}, "ground_state": {"method": "r²SCAN", "program": "our DFT code", "energy_above_hull_meV_per_atom": 0, "magnetic_order": "none"}, "notes_on_the_results": {"notes": ["Aligned by the mean electrostatic potential, HSE06's valence-band top lies 0.91 eV below r²SCAN's, and its conduction-band bottom 0.36 eV above r²SCAN's, whose gap is 8.25 eV with the supercell's settings. Unless it is said below, a deep level stays put while those edges move, so its depth changes by that edge's shift.", "The level (+1/−1) takes more than one electron at once (negative U), and there the charge 0 lies 0.31 eV higher.", "At a charge of +1, it has 1 P at 2.00 Å and 1 B at 2.18 Å, where O had 1 B at 1.46 Å and 1 P at 1.53 Å, and lies 0.5 Å off the site. At a charge of −1, it has 1 B at 1.77 Å, where O had 1 B at 1.46 Å and 1 P at 1.53 Å (of which 1 P is now 3.12 Å away), and lies 0.5 Å off the site, and one P atom has moved 1.4 Å away from the defect's site.", "At a charge of −1 the defect can capture a hole from the valence-band top, which frees 5.27 eV. The atoms then move, by 7.9 amu^½ Å in mass-weighted distance, and give 1.42 eV to phonons, so the emission peaks at 3.85 eV. Of that relaxation, 0.34 eV is the correction for the cell's size, mostly for the ions' polarisation beyond it. The motion and its forces are only those within the cell. By the forces that set off that motion, the phonons' mean energy is 96 meV, and so the Huang–Rhys factor is 15. That makes the band 0.87 eV wide at half its height in the cold, and 0.89 eV at 300 K. The two states' parabolas cross 2.6 eV up, which is the classical barrier to capture without light. Any error in HSE06's gap passes into these energies. This capture is at the level (0/−1), 5.27 eV above the valence-band top and 4.25 eV below the conduction-band bottom. That isn't among the levels above, since the state at a charge of 0 misses being stable by 0.31 eV where it comes nearest. In that state, with one unpaired electron and 69% of the atoms' spin on one P and one Cl, it has 1 B at 1.88 Å and 1 P at 2.41 Å, where O had 1 B at 1.46 Å and 1 P at 1.53 Å, and lies 0.9 Å off the site. Stiff modes rule the phonons' mean energy, and far softer ones the atoms' motion, so that Huang–Rhys factor can't be trusted. The hole is taken from its band's edge, though by this method it first traps itself in this crystal, by 1.01 eV, which would lower the zero-phonon line by as much. In our tests in GaN, this method's emission peaks were 0.15 to 0.9 eV too low.", "Cl₂ and O₂ are taken as no richer than at 1000 K and 1 bar, and all else is at 0 K. With the Fermi level less than 2.09 eV above the valence-band top, or less than 0.45 eV below the conduction-band bottom, its energy is below zero, so it would form until it had pushed the Fermi level back. The supercell's shape and volume were held, and the strain around this Cl reaches its images, so the formation energies may be too high or too low.", "Only the nearest neighbours are listed, so longer bonds may be left out. HSE06 often makes so wide a gap too narrow, by a few tenths of an eV or, in the widest, by over 2 eV, so levels may lie further from one edge or both than is given, and one just inside the true gap may be missed. The edges' error also passes into the formation energies of charged states, and of those with a shallow or localised carrier."]}, "run_times": {"this_property": ["Our DFT code, r²SCAN single point (6 atoms, 144 k-points): 3 s on 4 vCPUs (AMD EPYC).", "Our DFT code, HSE06 single point with band energies (6 atoms, 75 k-points, bands at 4 k-points): 16 s on 16 vCPUs (AMD EPYC).", "Our DFT code, r²SCAN single point with band energies (6 atoms, 7×7×7 k-mesh, bands at 4 k-points): 8 s on 4 vCPUs (AMD EPYC).", "Our DFT code, r²SCAN DFPT Γ-point phonons, permittivity and Born charges with their ground state (6 atoms, 144 k-points, further k-points of its own for the field's response): 12 s on 4 vCPUs (AMD EPYC).", "pydefect, finite-size charge corrections, 12 runs: 1 to 3 s each on 4 vCPUs (AMD EPYC), summing to 24 s.", "Its runs, timed or not, include those on the perfect crystal, and any on an element, but not those behind its hull of competing phases."]}}